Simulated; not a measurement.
{"formula": "Mn2NbV3O12", "space_group": "P1", "property": "magnetic ordering temperature, exchange couplings and magnons", "method": {"name": "r²SCAN+U (U = 1.7 eV on Mn and 1 eV on V) fit to collinear orders' energies, with a classical Monte Carlo", "program": "The DFT code and UppASD 6.0.2", "known_error": "On oxides and fluorides with a U it was mostly too low, and came within a quarter of the measured ordering temperature for 7 of 9 in our first test but only 1 of 11 in a second, where it gave 0.1 to 2 times the measured one, and it was far too high for a ferromagnetic iodide."}, "notes": ["These values belong to the calculated collinear order, which may well not be the real one, and another order would have others.", "The couplings are from the energies of collinear orders, with the relaxed crystal held. 27 runs were made, in cells of up to 36 atoms. The k-meshes have 24 to 48 points.", "The magnons are from linear spin-wave theory without anisotropy.", "The Curie–Weiss temperature is much rougher than an ordering temperature, and can have the wrong sign where couplings compete.", "A coupling's neighbours are the number of such pairs that an atom of its first site has, on average.", "With the same couplings, quantum spins S would have mean-field and Curie–Weiss temperatures (S + 1)/S times as large as these classical ones.", "With a U the couplings and magnons may still be too strong. Classical spins order too low, which can hide that in the temperature.", "An element's sites are numbered as they come in the structure.", "The remaining notes are on the crystal's structure and ground state.", "In our tests on oxides of divalent Mn or Ni, the gap in r²SCAN with a U was mostly too narrow, by up to 1.8 eV.", "r²SCAN+U can choose the wrong magnetic order, or give one to a crystal that really has none."], "caution": "The crystal's structure or ground state is in some doubt; see the notes after the results.", "structure": {"cell": {"a": 5.062, "b": 6.753, "c": 7.149, "alpha": 89.98, "beta": 110.82, "gamma": 111.92}, "sites": [["Mn", "1a", 0, 0, 0], ["Mn", "1a", 0.478, 0.9922, 0.494], ["Nb", "1a", 0.3577, 0.635, 0.0869], ["V", "1a", 0.1154, 0.3422, 0.4047], ["V", "1a", 0.6213, 0.3487, 0.8993], ["V", "1a", 0.8451, 0.6408, 0.5909], ["O", "1a", -0.0044, 0.5501, 0.8338], ["O", "1a", 0.1145, 0.1073, 0.3291], ["O", "1a", 0.1399, 0.7048, 0.5139], ["O", "1a", 0.3275, 0.2916, 0.9815], ["O", "1a", 0.3639, 0.8916, 0.1728], ["O", "1a", 0.4509, 0.4243, 0.65], ["O", "1a", 0.5106, 0.5519, 0.3519], ["O", "1a", 0.6108, 0.1113, 0.8222], ["O", "1a", 0.679, 0.7061, 0.0052], ["O", "1a", 0.821, 0.2776, 0.48], ["O", "1a", 0.8487, 0.8762, 0.6673], ["O", "1a", 0.9578, 0.4183, 0.1484]], "relaxed_in": "r²SCAN+U (U = 1.7 eV on Mn and 1 eV on V)", "starting_structure": "a calculated one from the Open Quantum Materials Database"}, "values": {"neel_temperature_K": 24, "mean_field_temperature_K": 48, "curie_weiss_temperature_K": 45, "model_keeps_the_order": true, "magnon_bandwidth_meV": 8.6, "fastest_magnon_speed_km_per_s": 0.4, "slowest_magnon_speed_km_per_s": 0.13, "mean_spins_with_what_they_induce_μB": {"Mn1": 5.0, "Mn2": 5.0}, "chief_couplings": [{"pair": "Mn1–Mn2", "distance_Å": 3.51, "neighbours": 1, "spins": "parallel", "J_meV": 3.24}, {"pair": "Mn1–Mn2", "distance_Å": 3.63, "neighbours": 1, "spins": "parallel", "J_meV": 5.83}, {"pair": "Mn1–Mn2", "distance_Å": 5.03, "neighbours": 1, "spins": "parallel", "J_meV": 1.07}, {"pair": "Mn1–Mn2", "distance_Å": 5.1, "neighbours": 1, "spins": "parallel", "J_meV": 0.36}, {"pair": "Mn1–Mn2", "distance_Å": 6.71, "neighbours": 1, "spins": "opposed", "J_meV": 0.04}, {"pair": "Mn1–Mn1", "distance_Å": 5.06, "neighbours": 2, "spins": "parallel", "J_meV": 0.38}, {"pair": "Mn1–Mn1", "distance_Å": 6.76, "neighbours": 2, "spins": "opposed", "J_meV": -0.4}, {"pair": "Mn1–Mn1", "distance_Å": 6.76, "neighbours": 2, "spins": "opposed", "J_meV": 0.05}, {"pair": "Mn1–Mn1", "distance_Å": 7.15, "neighbours": 2, "spins": "parallel", "J_meV": -0.04}, {"pair": "Mn1–Mn1", "distance_Å": 7.15, "neighbours": 2, "spins": "parallel", "J_meV": 0.04}, {"pair": "Mn2–Mn2", "distance_Å": 5.06, "neighbours": 2, "spins": "parallel", "J_meV": 1.07}, {"pair": "Mn2–Mn2", "distance_Å": 6.76, "neighbours": 2, "spins": "opposed", "J_meV": -0.12}, {"pair": "Mn2–Mn2", "distance_Å": 6.76, "neighbours": 2, "spins": "opposed", "J_meV": 0.06}, {"pair": "Mn2–Mn2", "distance_Å": 7.15, "neighbours": 2, "spins": "parallel", "J_meV": -0.03}, {"pair": "Mn2–Mn2", "distance_Å": 7.15, "neighbours": 2, "spins": "parallel", "J_meV": 0.03}]}, "ground_state": {"method": "r²SCAN+U", "program": "dft", "energy_above_hull_meV_per_atom": 18, "magnetic_order": "antiferromagnetic", "kind_of_order_is_decided_in_this_method": false}, "notes_on_the_results": {"notes": ["They are fitted to E = −Σ J e·e over pairs of unit vectors, so a positive J favours parallel spins. There are 16 couplings, out to 7.1 Å, which take in those of longer bonds. Of the couplings, 1 is too small to tell from none, and taken as none. The fit has no separate term for one bond within that reach, at 7.07 Å, so its coupling is either missing or taken in by others. The fit misses the energies by 0.02 meV per spin, where those energies span 11 meV per spin.", "All of one atom's couplings add up to: Mn1 +11.9, Mn2 +12.7 meV. In such a sum each counts as positive where it favours this order. In the model, parallel spins lie 0.37 meV per spin above this order, with the structure held.", "In the model this order is stable against every small turn, so no spiral, canting or other order lies lower.", "The remaining notes are on the crystal's structure and ground state.", "The magnetic order is undecided, since the lowest states are too close to rank with confidence.", "The gap depends on the order: in r²SCAN+U and on the same k-points, another state, with a net moment of 10.0 μB per formula unit, has a gap that is 0.27 eV narrower."]}, "run_times": {"this_property": ["r²SCAN+U single point, 27 runs (spin-polarised): from 12 s (18 atoms, 48 k-points) to 39 s (36 atoms, 24 k-points) on 16 vCPUs, summing to 14 min.", "UppASD, classical Heisenberg Monte Carlo temperature scan with the model's ground state and spin waves (4 spins and 30 couplings per cell, supercells of some thousands of spins): 24 s on 16 vCPUs (Intel Xeon).", "Together these used 3.8 vCPU-hours."]}}